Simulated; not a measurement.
{"film": "TiSi2", "face": "C54-TiSi₂(131)", "precursor": "Ti(CH3)2Cp2", "co_reactants": ["SiH3N(CH3)2"], "abbreviations": {"CpH": "cyclopentadiene, C5H6", "Cp": "cyclopentadienyl, C5H5"}, "about": "A calculated cycle of thermal atomic layer deposition (ALD), in growth on one face of the film itself, so it says nothing of nucleation on another material. Its values are calculated, and use a measurement only where they say so. The precursor and the process may never have been tried, and volatility wasn't calculated. * marks an adsorbed species, (g) a gas and (s) a solid. Formulas show which atoms are joined, and no multiple bonds.", "caveat": "In rev-vdW-DF2's tests of this slab with Cl, CO and an adatom, a finer k-mesh than the energies' moved an energy of adsorption by up to 0.01 eV (0.8%), a wider cell (where the site was the same) by 0.008 eV (0.5%), and more held layers by 0.01 eV (0.7%), where the percentages are of those energies' mean size. By rev-vdW-DF2's static energies this ending would take up more Si even at the film's Si-poor limit, so a lone fragment here binds to a face that would probably be partly covered. The film is taken to be this form of the crystal, though it may grow in another, or be amorphous.", "series": ["Thermal ALD on C54-TiSi₂(131) with SiH3N(CH3)2, in which the metal's precursor changes", "Thermal ALD on C54-TiSi₂(131) from Ti(CH3)2Cp2, in which the co-reactant changes", "Thermal ALD from Ti(CH3)2Cp2 and SiH3N(CH3)2, in which the film or its face changes"], "conditions": "Ti(CH3)2Cp2 at 10 Pa for 2 s, then SiH3N(CH3)2 at 100 Pa for 10 s, each followed by 5 s in vacuum.", "method": {"slab": "The slab was cut from the crystal at rev-vdW-DF2's lattice (a = 4.805, b = 8.267, c = 8.541 Å), and is 7.5 Å thick, with its lowest 50% of atoms held and Si and Ti outermost. In rev-vdW-DF2 its surface energy is 10% above that of the lowest face that was tried, (111), at chemical potentials midway between those of the film's equilibria with its two neighbouring solids.", "dft": "Plane-wave PAW DFT in our DFT code. Each adsorbed fragment and each step was calculated alone on a slab about 11 to 14 Å wide. Learned potentials proposed poses and paths, and rev-vdW-DF2 gave the structures and the adsorbates' harmonic vibrations. r²SCAN+rVV10, optB88-vdW and RPBE are single points on those. optB88-vdW is close kin to rev-vdW-DF2, so their agreement shows little. RPBE has no dispersion, and can leave a molecule unbound on those structures, which acts as a false barrier to its landing, so its kinetics means little for bulky precursors.", "network": "The steps were listed by rule: the loss of each ligand, the scissions of small fragments, chosen transfers of H and of ligands, and the ways to volatile products. A step outside that list may be faster. A metal complex or silane that any of our cycles doses is taken only in the pose in which it lands, even where a step makes it on the face. Some have a form that is lower by 0.2 to about 2 eV, so such a step can be far too slow. A larger ligand breaks down only by the one or two routes that a rough search with the learned potential PET-MAD found easiest, and takes H in one order. That choice matters: for one Ru precursor, adding other cycles' carbon fragments cut the growth 7 to 600 times, and the precursor's own deposition thousands of times.", "rates": "Harmonic transition-state theory, on the adsorbates' own modes less a saddle's lowest, with those under 50 cm⁻¹ raised to that, and ideal gases with their full entropy. There's no tunnelling, and equivalent paths count once. Diffusion and a molecule's landing in its adsorbed state are assumed to have no barrier. An atom joins or leaves a solid, with no barrier, as a bare adatom. On a flat face a lone one usually lies well above the solid, so the last ligand may leave more easily at a real step or island. A metal atom can also do so with one of the face's O, as at a kink, and in a further run with one halogen. Either can give etching, which may or may not be real. Where DFT's layers of a compound film's own elements, or of Al or Zn, gather into islands, atoms also pass straight between those and the solids, which can speed etching as well as growth, though a step's values are a lone adatom's. Other atoms first have to leave theirs.", "simulation": "Our own mean-field rate equations, with 15 sites a nm² and nothing fitted to measurements, ran from the clean face for up to 100 cycles. Residues can go on building up for thousands, so even a growth that isn't marked as still changing may later fall, or stop. By-products never return, one with a metal, Si or B but no C or H leaves no faster than its vapour pressure in that functional allows (where it isn't also a reactant, and the calculated solids and 100 Pa of O2 can make it up; RPBE's is often many powers of ten above the others', and can give false etching), and the face keeps its structure. In a cycle, residues stay on top and block the face, and a solid that their chemical potentials favour is only noted. The precursor was also run by itself, on the steps that all its cycles on this face share, and once more with its metal's carbides, nitrides, oxides and phosphides free to grow and one atomic layer of the film within reach. Any carbon of its own can also become graphite, with no barrier, in a third such run, and in no other. In those three its own O, and its N except on a nitride, are crowded as its other fragments are. No other solid has a surface of its own, so the model can miss the growth of an oxide that ends a real window. The cycles ended sooner only where they repeated exactly, or were very slow to integrate. Any others are marked as still changing if their deposit varied by over 5% plus 0.005 atoms a nm² in the last 30, unless they swing. A swing's mean can depend on the time steps. The metal and each calculated compound of the film's two elements can grow, with no barrier to nucleation or to mixing, though a bare metal atom reaches a compound only through its pure solid, and one atomic layer of the earlier film can react in each cycle, or in the whole of a reactant's run by itself. Many windows rest on that depth. Si or B that nothing takes up stays adsorbed, so its dose limits itself by assumption. Bare foreign adatoms that are under 1e-20 a site name no solid, unless the face also holds islands of them, or bare carbon chains.", "crowding": "A fragment's binding weakens as in DFT's layers of it, or of one with the same two or more atoms other than H, and steeply beyond the densest, which a small cell can make too sharp for a large ligand. Any other, and NH3, is raised by the layer's spreading pressure times its van der Waals footprint, and if it's volatile by at most its binding. Any attraction in DFT's layers is left out, unless single atoms gather into islands. A gas with a calculated vapour pressure counts as volatile above 1e-4 Pa, a sharp switch that can itself start or stop the growth. Only this cycle's own layers lend their curves, so another cycle on this face may crowd the same fragment differently. A molecule that may lie on top of the layer takes almost no room, so one that evaporates slowly can pile up past a layer. A metal complex's saddle is raised as its reactants are, and any other by the mean of its two sides. There are no hydrogen bonds between unlike species, so NH3 and H2O are hindered too much. In 5678 of our rev-vdW-DF2 calculations of a fragment or a saddle in a layer of another, made after this rule was chosen, the mean rise was 0.52 eV, and 0.80 eV by this rule, whose mean error was 0.50 eV (77% of the rises' mean size). 40% of those layers were of O, CO, Cl or F, and 75% on pure metals. A full layer can jam, since a step's products need their whole size in it, which can give a false lack of growth. Growth can be very sensitive to those sizes: making one residue 7% smaller cut one cycle's a hundredfold, and giving fragments that differ only in H their own sizes, in place of one, moved some onsets by over 200 K, in several functionals alike. The model also assumes that H crowds only H, that bare metal atoms crowd only each other, that a co-reactant's own O, N, halogen, Si, B, Al or Zn species crowd only each other (but for O beside a halide or oxide precursor), and that all the rest crowd each other. In DFT's layers those groups do crowd each other. The assumption stands in for a real layer's defects and for reactions on top of it, so the groups' amounts can add up to more than a real face holds. One further run has a single group. Where a layer was calculated in two cells, and its lone fragment binds more strongly in the wider one than in the narrower, that gain is left out, as is any smaller repulsion."}, "checks_against_measurements": ["This model missed our pass mark against published processes (70% of each outcome right, and temperatures within 50 K, better than guessing their median and 75% in order). So did an earlier version, whose cases guided its changes. It ran at its own doses, on flat faces, and is fitted to no case, but wasn't built blind to any. Growth counted, self-limited or not, at any temperature that the paper tried, unless one foreign solid stayed favoured. The figures are rev-vdW-DF2's. Its new cases are too few for a pass. Of 6 processes that grew the metal, it grew it in 3, but all of those are just old cases with one more dose. In 6 that grew an oxide or a nitride, it grew no metal, but nothing else either. For 7 precursors, its temperatures of decomposition were a mean 219 K from the published ones (42% of the absolute temperature; +162 K with its sign), or 120 K (23%; +40 K) if their carbon can become graphite, against 85 K for guessing their median. Many of the published ones are only upper bounds, and one is disputed. On the old cases, which are no test of the changes, it grew the metal in 19 of the 24 that did (RPBE in 4, and rev-vdW-DF2 in 2 if every adsorbate crowds every other), and wrongly in 3 of the 11 that didn't. It was off by 78 K (16%; +58 K) in 18 lowest reported temperatures of growth, against 47 K for guessing, and by 267 K (50%; +255 K) in 8 of decomposition, or 126 K (24%; +37 K) with graphite, against 86 K. Temperatures outside 50 to 650 °C count as those ends, and without graphite 9 of the 15 precursors didn't decompose below 650 °C. Most of the processes that grew the metal burn the ligands of Ru, Rh or Ir, and none confirms the model's growth from a chloride, or of a silicide or an aluminide.", "The model also missed our pass mark on published processes for Co, Cu, Ni, Pt, W and four nitrides, with no silicide or aluminide among them. They were listed beforehand, but the model was then changed after runs on closely related cycles, and a few weren't calculated. In rev-vdW-DF2 it grew the metal in 13 of 15 that did (7 if every adsorbate crowds every other, and 4 in RPBE), though two of those were only a Cu precursor's own decomposition. The count stayed at 13 until more of nitrogen's steps were added, which made it 14, but that came after these results had been seen, so the gain is no test. It grew the metal in just 2 of 12 more that had been set aside as poorer tests. It grew a conducting nitride in 2 of 10 that did, and only from 450 °C. Of 28 that gave an oxide, another nitride or nothing, it wrongly grew the conductor in 11 (4 with that crowding), and nothing in 14. With O₂ or O₃ as the only co-reactant, all 12 processes of Co, Cu, Ni and W really gave oxides, but it gave the metal in 7. It was off by a mean 122 K (23% of the absolute temperature; +89 K with its sign) in 11 lowest reported temperatures of growth, most of all on the nitrides, against 79 K for guessing their median. In 11 temperatures of decomposition, many only bounds and none on Cu or Ni, it was off by 264 K (51%; +264 K), or 135 K (26%; +84 K) with graphite, against 66 K. Those figures count as 650 °C the 2 that didn't grow below that, and the 7 that didn't decompose (1 with graphite).", "Against the tabulated enthalpies of 26 whole reactions of 12 precursors (halides, carbonyls and RuO₄), for each molecule of precursor, the mean absolute error was 1.57 eV (47% of the mean size) in rev-vdW-DF2, 1.59 (47%) in r²SCAN+rVV10, 1.94 (57%) in optB88-vdW and 1.76 (52%) in RPBE. Every one was too far uphill in every method, so the methods' spread doesn't show this error. VASP repeated three of them in all but RPBE, and was a further 0.05 to 0.36 eV uphill (2% to 13% of the error). In rev-vdW-DF2, 93 differences between them of over 0.3 eV (5.1 on average) were 15% off, and 95% had the right sign. So rev-vdW-DF2 missed our pass mark (0.5 eV and 15%). For 3 that burn two precursors' ligands, the mean absolute error was 5.53 eV (8.9% of the mean size) in rev-vdW-DF2, 4.46 (7.1%) in r²SCAN+rVV10, 5.67 (9.1%) in optB88-vdW and 4.88 (7.8%) in RPBE. So rev-vdW-DF2 missed our pass mark (the same).", "Against 15 barriers of small molecules on Ru, Rh, Ir and NiAl, derived from measurements (three are those of functionals that match molecular beams, one of them RPBE), the mean absolute error was 0.41 eV (46% of the mean size) in rev-vdW-DF2, 0.50 (55%) in r²SCAN+rVV10, 0.35 (39%) in optB88-vdW and 0.16 (18%) in RPBE. On average rev-vdW-DF2 put the 7 from the gas 0.56 eV (77%) too low, the 5 splittings on the surface 0.29 eV (31%) too low and the 3 recombinations 0.28 eV (22%) too high. In rev-vdW-DF2, 29 differences between them of over 0.2 eV (0.87 on average) were 58% off, and 86% had the right sign. So rev-vdW-DF2 missed our pass mark (0.2 eV and 25%, with differences under 50% off and 85% right in sign). RPBE met it. Trends between faces are barely tested. No measured case had a halogen, a precursor or a large ligand, or was on Mo or a silicide.", "Against 9 binding energies of H, O and small molecules on Ru, Rh and Ir, derived from measurements, the mean absolute error was 0.33 eV (29% of the mean size) in rev-vdW-DF2, 0.49 (43%) in r²SCAN+rVV10, 0.33 (29%) in optB88-vdW and 0.29 (25%) in RPBE. In rev-vdW-DF2, all of them were too strong. RPBE's error is mostly that of NH₃ and two alkanes, which it binds too weakly or not at all. In rev-vdW-DF2, 7 differences between them of over 0.2 eV (0.61 on average) were 25% off, and 100% had the right sign. So rev-vdW-DF2 missed our pass mark (0.2 eV and 25%, with differences under 50% off and 85% right in sign). Trends between faces are barely tested. No measured case had a halogen, a precursor or a large ligand, or was on Mo or a compound."], "this_network": {"fragments": 99, "steps": {"with a saddle": 146, "with no saddle on their lowest proposed path": 2, "with an estimated top": 5}, "layers": 17}, "how_steps_are_given": "Each functional's list is the reaction energy and the barrier (electronic, in eV), and log10 of the rate constant per second at 200, 300 and 400 °C. All are for the bare face, and count from reactants that lie apart, so crowding changes them. A rate is the constant times each reactant's coverage, and a landing's is for one site at its dose's pressure. The bonds and the prefactor are rev-vdW-DF2's, and the prefactor goes with the electronic barrier at 300 °C. The lists of fastest steps rank only scissions, chosen transfers and desorption, and not additions or most other reverse steps, which may be faster.", "cycle": {"simulation": "rev-vdW-DF2's at 400 °C", "outcome": "no growth of TiSi2, with solid C favoured", "route": "A closed route for one unit of film, which doesn't run at any useful rate. It's pieced together from the commonest steps in any of that simulation's cycles, with a preference for taking up a co-reactant and for ordinary by-products.", "net": {"reaction": "Ti(CH3)2Cp2(g) + 2 SiH3N(CH3)2(g) → TiSi2(s) + 2 CpH(g) + 2 CH3NCH2(g) + 1/2 C2H4(g) + 3 H2(g) + CH4(g)", "electronic energy, and free energy at 200, 300 and 400 °C with each gas at 1 bar, in eV": {"rev-vdW-DF2": [2.61, -1.26, -1.98, -2.69], "r²SCAN+rVV10": [3.33, -0.54, -1.26, -1.98], "optB88-vdW": [3.08, -0.8, -1.52, -2.23], "RPBE": [1.7, -2.18, -2.9, -3.61]}, "agreement": "The functionals agree on the sign at 300 °C, where they differ by up to 1.64 eV, or 86% of its mean size.", "by_other_methods": {"about": "Enthalpy at 298 K, partly from measurement. The gases and the solid's free atoms are in each method, in Gaussians, with rev-vdW-DF2's vibrations. The atoms condense by their elements' measured enthalpies of sublimation (CRC Handbook, 2000), and a compound forms from its elements in rev-vdW-DF2. It has no spin–orbit coupling, whose lowering of a heavy atom would put deposition further downhill. No rate or simulation uses it. Against the tabulated enthalpies of 12 reductions of gaseous halides and oxides by H₂, the mean absolute error was 0.46 eV (20% of the mean size) in ωB97M-V, 0.55 (23%) in ωB97M(2) and 0.35 (15%) in CCSD(T). So ωB97M-V missed our pass mark (0.5 eV and 15%). On the 26 reactions by which the slabs' methods were checked, the mean absolute error was 0.72 eV (21% of the mean size) in ωB97M-V, 0.85 (25%) in ωB97M(2) and 0.32 (9.4%) in CCSD(T). On the 3 that burn ligands, the mean absolute error was 1.68 eV (2.7% of the mean size) in ωB97M-V, 1.68 (2.7%) in ωB97M(2) and 0.32 (2.1%) in CCSD(T) (on the 1 that gave a value). No scored case had Rh or Ir.", "enthalpy_at_25_°C_eV": {"CCSD(T)": 2.33, "ωB97M-V": 2.07, "ωB97M(2)": 2.49}}}, "doses": [{"dose": "Ti(CH3)2Cp2", "sum": "Ti(CH3)2Cp2(g) + 2 Si* → TiSi2(s) + 2 CpH(g) + CH4(g) + 1/2 C2*", "steps": [{"step": "Ti(CH3)2Cp2(g) → Ti(CH3)2Cp2*", "rev-vdW-DF2": [-1.87, 0.0, 3.7, 3.7, 3.7], "r²SCAN+rVV10": [-1.99, 0.0, 3.7, 3.7, 3.7], "optB88-vdW": [-1.94, 0.0, 3.7, 3.7, 3.7], "RPBE": [-0.45, 0.0, 3.0, 2.3, 1.9]}, {"step": "Ti(CH3)2Cp2* → Ti(CH3)Cp2* + CH3*", "rev-vdW-DF2": [-1.23, 0.45, 9.3, 10.1, 10.6], "r²SCAN+rVV10": [-1.17, 0.33, 10.6, 11.2, 11.6], "optB88-vdW": [-1.11, 0.39, 10.0, 10.7, 11.1], "RPBE": [-0.49, 0.11, 13.0, 13.1, 13.1], "bonds_at_the_saddle": "Ti–C 3.60 Å", "log10_prefactor": 14.1}, {"step": "Ti(CH3)Cp2* → Ti(CH3)(Cp)* + (Cp)*", "rev-vdW-DF2": [-1.5, 0.17, 11.1, 11.5, 11.7], "r²SCAN+rVV10": [-1.54, 0.14, 11.5, 11.7, 11.9], "optB88-vdW": [-1.46, 0.15, 11.3, 11.6, 11.8], "RPBE": [-1.6, 0.08, 12.0, 12.2, 12.3], "bonds_at_the_saddle": "Ti–C 2.86 Å", "log10_prefactor": 12.9}, {"step": "Ti(CH3)(Cp)* → Ti(Cp)* + CH3*", "rev-vdW-DF2": [0.67, 1.04, 2.2, 4.1, 5.5], "r²SCAN+rVV10": [0.58, 1.16, 1.0, 3.1, 4.6], "optB88-vdW": [0.65, 1.04, 2.2, 4.1, 5.4], "RPBE": [0.54, 1.05, 2.1, 4.1, 5.4], "bonds_at_the_saddle": "Ti–C 3.96 Å", "log10_prefactor": 13.3}, {"step": "Ti(Cp)* → Ti* + (Cp)*", "rev-vdW-DF2": [0.65, 1.71, -4.8, -1.7, 0.5], "r²SCAN+rVV10": [0.88, 1.93, -7.2, -3.6, -1.1], "optB88-vdW": [0.68, 1.67, -4.4, -1.3, 0.9], "RPBE": [0.89, 1.84, -6.2, -2.8, -0.4], "bonds_at_the_saddle": "Ti–C 2.79 Å", "log10_prefactor": 13.3}, {"step": "CH3* → CH2* + H*", "rev-vdW-DF2": [0.02, 0.8, 5.5, 6.7, 7.6], "r²SCAN+rVV10": [0.04, 0.84, 5.0, 6.3, 7.3], "optB88-vdW": [0.06, 0.83, 5.1, 6.4, 7.4], "RPBE": [0.19, 0.89, 4.5, 5.9, 6.9], "bonds_at_the_saddle": "C–H 1.67 Å", "log10_prefactor": 13.7}, {"step": "CH2* → CH* + H*", "rev-vdW-DF2": [0.16, 0.8, 5.6, 7.0, 7.9], "r²SCAN+rVV10": [0.13, 0.88, 4.8, 6.2, 7.3], "optB88-vdW": [0.1, 0.83, 5.3, 6.7, 7.6], "RPBE": [0.25, 0.82, 5.4, 6.7, 7.7], "bonds_at_the_saddle": "C–H 1.66 Å", "log10_prefactor": 13.9}, {"step": "CH* → C* + H*", "rev-vdW-DF2": [0.74, 1.53, -1.9, 0.7, 2.6], "r²SCAN+rVV10": [0.84, 1.72, -4.0, -1.0, 1.1], "optB88-vdW": [0.7, 1.61, -2.8, 0.0, 2.0], "RPBE": [0.85, 1.56, -2.3, 0.4, 2.3], "bonds_at_the_saddle": "C–H 1.71 Å", "log10_prefactor": 14.2}, {"step": "(Cp)* + H* → CpH*", "times": "2", "rev-vdW-DF2": [0.85, 1.06, 0.7, 2.8, 4.3], "r²SCAN+rVV10": [0.83, 1.09, 0.3, 2.5, 4.0], "optB88-vdW": [0.85, 1.07, 0.6, 2.7, 4.2], "RPBE": [0.82, 1.0, 1.4, 3.4, 4.8], "bonds_at_the_saddle": "C–H 1.11 Å", "log10_prefactor": 12.1}, {"step": "CpH* → CpH(g)", "times": "2", "rev-vdW-DF2": [1.58, 1.58, 1.6, 4.4, 6.3], "r²SCAN+rVV10": [1.64, 1.64, 1.0, 3.9, 5.9], "optB88-vdW": [1.55, 1.55, 1.9, 4.7, 6.6], "RPBE": [0.37, 0.37, 13.0, 13.1, 13.1], "log10_prefactor": 18.3}, {"step": "CH3* + H* → CH4*", "rev-vdW-DF2": [-0.33, 0.63, 7.4, 8.5, 9.3], "r²SCAN+rVV10": [-0.35, 0.66, 7.1, 8.3, 9.1], "optB88-vdW": [-0.35, 0.63, 7.4, 8.5, 9.4], "RPBE": [0.54, 8.4, 9.3, 10.0], "bonds_at_the_saddle": "C–H 1.75 Å", "log10_prefactor": 14.1}, {"step": "CH4* → CH4(g)", "rev-vdW-DF2": [0.44, 0.44, 9.9, 10.6, 11.0], "r²SCAN+rVV10": [9.2, 10.0, 10.5], "optB88-vdW": [0.46, 0.46, 9.8, 10.4, 10.9], "RPBE": [0.04, 0.04, 13.0, 13.1, 13.1], "log10_prefactor": 14.5}, {"step": "2 C* → C2*", "times": "1/2", "rev-vdW-DF2": [-0.7, 0.98, 2.5, 4.3, 5.5], "r²SCAN+rVV10": [-0.61, 1.2, 0.1, 2.3, 3.9], "optB88-vdW": [-0.44, 1.04, 1.8, 3.7, 5.0], "RPBE": [-0.84, 0.9, 3.3, 5.0, 6.1], "bonds_at_the_saddle": "C–C 2.20 Å", "log10_prefactor": 12.9}, {"step": "Ti* → Ti(s)", "reaction_energy_eV": {"rev-vdW-DF2": -0.28, "r²SCAN+rVV10": -0.21, "optB88-vdW": -0.27, "RPBE": -0.27}}, {"step": "1/2 Ti(s) + Si* → 1/2 TiSi2(s)", "times": "2", "reaction_energy_eV": {"rev-vdW-DF2": -0.21, "r²SCAN+rVV10": -0.22, "optB88-vdW": -0.13, "RPBE": -0.18}}]}, {"dose": "SiH3N(CH3)2", "sum": "2 SiH3N(CH3)2(g) + 1/2 C2* → 2 CH3NCH2(g) + 1/2 C2H4(g) + 3 H2(g) + 2 Si*", "steps": [{"step": "SiH3N(CH3)2(g) → SiH3N(CH3)2*", "times": "2", "rev-vdW-DF2": [-1.84, 0.0, 5.0, 4.9, 4.9], "r²SCAN+rVV10": [-1.94, 0.0, 5.0, 4.9, 4.9], "optB88-vdW": [-1.78, 0.0, 5.0, 4.9, 4.9], "RPBE": [-0.63, 0.0, 5.0, 4.9, 4.2]}, {"step": "SiH3N(CH3)2* → SiH2N(CH3)2* + H*", "times": "2", "rev-vdW-DF2": [-0.66, 0.0, 13.0, 13.1, 13.1], "r²SCAN+rVV10": [-0.73, 0.01, 13.0, 13.1, 13.1], "optB88-vdW": [-0.63, 0.01, 13.0, 13.1, 13.1], "RPBE": [-0.65, 0.0, 13.0, 13.1, 13.1], "bonds_at_the_saddle": "Si–H 1.87 Å", "log10_prefactor": 13.1}, {"step": "SiH2N(CH3)2* → N(CH3)2* + SiH2*", "times": "2", "rev-vdW-DF2": [0.05, 0.29, 10.5, 11.0, 11.3], "r²SCAN+rVV10": [0.09, 0.33, 10.0, 10.6, 11.0], "optB88-vdW": [0.03, 0.3, 10.4, 10.9, 11.3], "RPBE": [-0.1, 0.25, 10.9, 11.3, 11.6], "bonds_at_the_saddle": "N–Si 2.43 Å", "log10_prefactor": 13.5}, {"step": "N(CH3)2* → CH3NCH2* + H*", "times": "2", "rev-vdW-DF2": [-0.03, 1.08, 1.3, 3.1, 4.3], "r²SCAN+rVV10": [-0.08, 1.05, 1.7, 3.4, 4.6], "optB88-vdW": [0.04, 1.2, 0.1, 2.1, 3.4], "RPBE": [0.3, 1.47, -2.8, -0.4, 1.4], "bonds_at_the_saddle": "C–H 1.64 Å", "log10_prefactor": 12.6}, {"step": "CH3NCH2* → CH3NCH2(g)", "times": "2", "rev-vdW-DF2": [2.22, 2.22, -4.5, -0.5, 2.2], "r²SCAN+rVV10": [2.39, 2.39, -6.3, -2.0, 0.9], "optB88-vdW": [2.22, 2.22, -4.5, -0.5, 2.2], "RPBE": [1.25, 1.25, 5.9, 8.0, 9.5], "log10_prefactor": 19.0}, {"step": "SiH2* → SiH* + H*", "times": "2", "rev-vdW-DF2": [0.02, 0.31, 10.5, 11.0, 11.4], "r²SCAN+rVV10": [0.13, 0.35, 10.1, 10.7, 11.1], "optB88-vdW": [0.03, 0.34, 10.2, 10.7, 11.2], "RPBE": [0.09, 0.32, 10.4, 10.9, 11.3], "bonds_at_the_saddle": "Si–H 2.15 Å", "log10_prefactor": 13.7}, {"step": "SiH* → Si* + H*", "times": "2", "rev-vdW-DF2": [-0.06, 0.19, 11.5, 11.9, 12.1], "r²SCAN+rVV10": [-0.04, 0.22, 11.2, 11.6, 11.8], "optB88-vdW": [-0.04, 0.22, 11.2, 11.6, 11.8], "RPBE": [-0.04, 0.19, 11.6, 11.9, 12.1], "bonds_at_the_saddle": "Si–H 1.98 Å", "log10_prefactor": 13.5}, {"step": "C2* + H* → CHC*", "times": "1/2", "rev-vdW-DF2": [-0.15, 0.78, 5.1, 6.6, 7.6], "r²SCAN+rVV10": [-0.16, 0.83, 4.6, 6.1, 7.2], "optB88-vdW": [-0.17, 0.81, 4.7, 6.2, 7.3], "RPBE": [-0.21, 0.79, 5.0, 6.5, 7.5], "bonds_at_the_saddle": "C–H 1.62 Å", "log10_prefactor": 13.4}, {"step": "CHC* + H* → CH2C*", "times": "1/2", "rev-vdW-DF2": [-0.49, 0.59, 6.8, 7.9, 8.7], "r²SCAN+rVV10": [-0.53, 0.59, 6.7, 7.9, 8.7], "optB88-vdW": [-0.55, 0.59, 6.8, 7.9, 8.7], "RPBE": [-0.68, 0.53, 7.4, 8.5, 9.2], "bonds_at_the_saddle": "C–H 1.72 Å", "log10_prefactor": 13.1}, {"step": "CH2C* + H* → CH2CH*", "times": "1/2", "rev-vdW-DF2": [-0.22, 0.53, 8.0, 8.9, 9.6], "r²SCAN+rVV10": [-0.28, 0.55, 7.8, 8.8, 9.5], "optB88-vdW": [-0.22, 0.58, 7.5, 8.5, 9.3], "RPBE": [-0.25, 0.54, 7.9, 8.9, 9.5], "bonds_at_the_saddle": "C–H 1.68 Å", "log10_prefactor": 13.6}, {"step": "CH2CH* + H* → C2H4*", "times": "1/2", "rev-vdW-DF2": [0.0, 0.85, 3.7, 5.3, 6.5], "r²SCAN+rVV10": [-0.04, 0.91, 3.1, 4.8, 6.1], "optB88-vdW": [-0.01, 0.86, 3.6, 5.3, 6.4], "RPBE": [-0.16, 0.77, 4.5, 6.0, 7.0], "bonds_at_the_saddle": "C–H 1.52 Å", "log10_prefactor": 12.8}, {"step": "C2H4* → C2H4(g)", "times": "1/2", "rev-vdW-DF2": [1.35, 1.35, 3.5, 5.9, 7.6], "r²SCAN+rVV10": [1.51, 1.51, 1.8, 4.5, 6.4], "optB88-vdW": [1.31, 1.31, 4.0, 6.3, 7.9], "RPBE": [0.65, 0.65, 11.0, 12.1, 12.8], "log10_prefactor": 17.8}, {"step": "2 H* → H2*", "times": "3", "rev-vdW-DF2": [0.09, 0.53, 7.7, 8.7, 9.4], "r²SCAN+rVV10": [0.08, 8.0, 8.9, 9.5], "optB88-vdW": [0.07, 0.58, 7.2, 8.2, 9.0], "RPBE": [0.02, 0.5, 8.0, 8.9, 9.6], "bonds_at_the_saddle": "H–H 1.12 Å", "log10_prefactor": 13.3}, {"step": "H2* → H2(g)", "times": "3", "rev-vdW-DF2": [0.39, 0.39, 10.4, 10.9, 11.3], "r²SCAN+rVV10": [0.43, 0.43, 9.9, 10.5, 11.0], "optB88-vdW": [0.38, 0.38, 10.4, 11.0, 11.3], "RPBE": [0.17, 0.17, 12.7, 12.8, 12.9], "log10_prefactor": 14.3}]}]}, "competing_reactions": {"fastest_steps_of_each_reactant_and_ligand": {"Ti(CH3)2Cp2*": [{"step": "Ti(CH3)2Cp2* → Ti(CH3)Cp2* + CH3*", "values": "as above"}, {"step": "Ti(CH3)2Cp2* + H* → Ti(CH3)2(Cp)* + CpH*", "note": "Its top isn't a converged saddle, but is held where a learned potential's was.", "rev-vdW-DF2": [-1.42, 6.8, 7.7, 8.3], "r²SCAN+rVV10": [-1.38, 0.47, 7.1, 8.0, 8.6], "optB88-vdW": [-1.24, 6.7, 7.6, 8.3], "RPBE": [-0.69, 6.7, 7.6, 8.3], "log10_prefactor": 12.1}, {"step": "Ti(CH3)2Cp2* → Ti(CH2)(CH3)Cp2* + H*", "rev-vdW-DF2": [-0.13, 0.77, 5.5, 6.7, 7.5], "r²SCAN+rVV10": [0.02, 0.83, 4.9, 6.2, 7.1], "optB88-vdW": [0.08, 0.81, 5.1, 6.4, 7.3], "RPBE": [1.11, 1.11, 1.7, 3.3, 4.5], "bonds_at_the_saddle": "C–H 1.80 Å", "log10_prefactor": 13.5}, {"step": "Ti(CH3)2Cp2* → Ti(CH3)2Cp2(g)", "rev-vdW-DF2": [1.87, 1.87, -1.4, 2.0, 4.3], "r²SCAN+rVV10": [1.99, 1.99, -2.7, 0.9, 3.4], "optB88-vdW": [1.94, 1.94, -2.2, 1.3, 3.7], "RPBE": [0.45, 0.45, 13.0, 13.1, 13.1], "log10_prefactor": 18.4}], "SiH3N(CH3)2*": [{"step": "SiH3N(CH3)2* → SiH2N(CH3)2* + H*", "values": "as above"}, {"step": "SiH3N(CH3)2* → N(CH3)2* + SiH3*", "rev-vdW-DF2": [-0.54, 0.11, 11.7, 11.9, 12.1], "r²SCAN+rVV10": [-0.56, 0.13, 11.5, 11.7, 11.9], "optB88-vdW": [-0.54, 0.06, 12.3, 12.4, 12.5], "RPBE": [-0.73, 0.08, 12.0, 12.2, 12.3], "bonds_at_the_saddle": "N–Si 2.18 Å", "log10_prefactor": 12.9}, {"step": "SiH3N(CH3)2* → SiH3N(CH3)2(g)", "rev-vdW-DF2": [1.84, 1.84, -0.9, 2.4, 4.7], "r²SCAN+rVV10": [1.94, 1.94, -2.0, 1.5, 4.0], "optB88-vdW": [1.78, 1.78, -0.2, 3.0, 5.2], "RPBE": [0.63, 0.63, 12.0, 13.1, 13.1], "log10_prefactor": 18.6}], "CH3*": [{"step": "CH3* → CH2* + H*", "values": "as above"}, {"step": "CH3* → CH3(g)", "rev-vdW-DF2": [2.33, 2.33, -7.0, -2.9, -0.1], "r²SCAN+rVV10": [2.25, 2.25, -6.2, -2.2, 0.5], "optB88-vdW": [2.3, 2.3, -6.7, -2.7, 0.2], "RPBE": [1.8, 1.8, -1.4, 1.7, 3.9], "log10_prefactor": 17.5}], "(Cp)*": [{"step": "(Cp)* → cyclo[CCHCHCHCH]* + H*", "rev-vdW-DF2": [0.13, 1.44, -1.1, 1.3, 2.9], "r²SCAN+rVV10": [0.13, 1.53, -2.1, 0.5, 2.3], "optB88-vdW": [0.15, 1.53, -2.1, 0.5, 2.3], "RPBE": [0.32, 1.64, -3.3, -0.5, 1.4], "bonds_at_the_saddle": "C–H 1.67 Å", "log10_prefactor": 13.9}]}, "the_precursor_alone": {"about": "One dose and purge of the precursor on the clean face at 400 °C, in rev-vdW-DF2's simulation.", "gases_given_off_less_taken_up_per_nm2": {"H2(g)": 7.7, "Ti(CH3)2Cp2(g)": -1.3, "CH4(g)": 0.016}, "left_on_each_nm2": {"Si*": 3.4, "C2*": 3.0, "cyclo[CCCHCHCH]*": 1.3, "CCHC*": 0.52, "CCHCHC*": 0.26, "Ti(cyclo[CCHCHCHCH])*": 0.064}, "one_of_its_routes": "TiSi2(s) + Ti(CH3)2Cp2(g) → 2 TiSi(s) + 2 cyclo[CCCHCHCH]* + 5 H2(g) + C2*", "steps": [{"step": "Ti(CH3)2Cp2(g) → Ti(CH3)2Cp2*", "values": "as above"}, {"step": "Ti(CH3)2Cp2* → Ti(CH3)Cp2* + CH3*", "values": "as above"}, {"step": "Ti(CH3)Cp2* → Ti(CH3)(Cp)* + (Cp)*", "values": "as above"}, {"step": "Ti(CH3)(Cp)* → Ti(Cp)* + CH3*", "values": "as above"}, {"step": "CH3* → CH2* + H*", "times": "2", "values": "as above"}, {"step": "CH2* → CH* + H*", "times": "2", "values": "as above"}, {"step": "CH* → C* + H*", "times": "2", "values": "as above"}, {"step": "2 C* → C2*", "values": "as above"}, {"step": "Ti(Cp)* → Ti(cyclo[CCHCHCHCH])* + H*", "rev-vdW-DF2": [0.33, 0.92, 4.3, 5.8, 6.8], "r²SCAN+rVV10": [1.05, 2.9, 4.7, 5.9], "optB88-vdW": [0.41, 0.97, 3.8, 5.4, 6.5], "RPBE": [0.66, 1.04, 3.1, 4.8, 6.0], "bonds_at_the_saddle": "C–H 1.71 Å", "log10_prefactor": 13.9}, {"step": "Ti(cyclo[CCHCHCHCH])* → Ti* + cyclo[CCHCHCHCH]*", "note": "Its top is the highest of several saddles.", "rev-vdW-DF2": [0.44, 1.86, -6.2, -2.8, -0.4], "r²SCAN+rVV10": [0.49, 1.84, -6.0, -2.6, -0.2], "optB88-vdW": [0.42, 1.77, -5.2, -2.0, 0.3], "RPBE": [0.55, 1.83, -5.9, -2.5, -0.1], "bonds_at_the_saddle": "Ti–C 3.77 Å", "log10_prefactor": 13.6}, {"step": "Ti* → Ti(s)", "values": "as above"}, {"step": "Ti(Cp)* + (Cp)* → TiCp2*", "rev-vdW-DF2": [0.14, 0.88, 2.7, 4.3, 5.4], "r²SCAN+rVV10": [0.23, 1.07, 0.6, 2.6, 4.0], "optB88-vdW": [0.17, 0.86, 2.8, 4.5, 5.6], "RPBE": [0.41, 1.01, 1.3, 3.2, 4.5], "bonds_at_the_saddle": "Ti–C 3.44 Å", "log10_prefactor": 12.1}, {"step": "TiCp2* → Ti(cyclo[CCHCHCHCH])(Cp)* + H*", "rev-vdW-DF2": [0.03, 0.88, 4.8, 6.2, 7.2], "r²SCAN+rVV10": [0.04, 0.93, 4.3, 5.8, 6.8], "optB88-vdW": [0.02, 0.93, 4.3, 5.8, 6.8], "RPBE": [0.04, 0.94, 4.1, 5.6, 6.7], "bonds_at_the_saddle": "C–H 1.61 Å", "log10_prefactor": 13.9}, {"step": "Ti(cyclo[CCHCHCHCH])(Cp)* → Ti(Cp)* + cyclo[CCHCHCHCH]*", "rev-vdW-DF2": [-0.05, 0.58, 6.6, 7.7, 8.5], "r²SCAN+rVV10": [-0.15, 0.6, 6.4, 7.5, 8.3], "optB88-vdW": [-0.04, 0.63, 6.1, 7.3, 8.1], "RPBE": [-0.14, 0.48, 7.7, 8.6, 9.2], "bonds_at_the_saddle": "Ti–C 3.05 Å", "log10_prefactor": 12.8}, {"step": "cyclo[CCHCHCHCH]* → cyclo[CCCHCHCH]* + H*", "times": "2", "rev-vdW-DF2": [0.05, 0.95, 4.8, 6.3, 7.3], "r²SCAN+rVV10": [0.01, 0.94, 4.9, 6.4, 7.4], "optB88-vdW": [0.09, 1.03, 3.9, 5.5, 6.7], "RPBE": [0.23, 1.13, 2.9, 4.7, 6.0], "bonds_at_the_saddle": "C–H 1.44 Å", "log10_prefactor": 14.6}, {"step": "2 H* → H2*", "times": "5", "values": "as above"}, {"step": "H2* → H2(g)", "times": "5", "values": "as above"}, {"step": "TiSi2(s) → TiSi(s) + Si*", "times": "2", "reaction_energy_eV": {"r²SCAN+rVV10": -0.6, "optB88-vdW": -0.61, "RPBE": -0.53}}, {"step": "1/2 Ti(s) + Si* → 1/2 TiSi2(s)", "times": "2", "values": "as above"}]}, "by_thermodynamics": {"about": "Each reactant's most favourable overall reaction by itself or with the film, whatever its rate, among the calculated solids and this network's gases, by rev-vdW-DF2's free energy at 300 °C.", "Ti(CH3)2Cp2": {"reaction": "11/3 TiSi2(s) + Ti(CH3)2Cp2(g) → 22/3 SiC(s) + 14/3 TiC(s) + 8 H2(g)", "electronic energy, and free energy at 200, 300 and 400 °C with each gas at 1 bar, in eV": {"rev-vdW-DF2": [-6.19, -11.1, -11.76, -12.43], "r²SCAN+rVV10": [-6.89, -11.8, -12.46, -13.13], "optB88-vdW": [-7.34, -12.25, -12.91, -13.58], "RPBE": [-2.27, -7.18, -7.84, -8.51]}, "agreement": "The functionals agree on the sign at 300 °C, where they differ by up to 5.07 eV, or 45% of its mean size."}, "SiH3N(CH3)2": {"reaction": "TiSi2(s) + SiH3N(CH3)2(g) → 2 SiC(s) + TiN(s) + Si(s) + 9/2 H2(g)", "electronic energy, and free energy at 200, 300 and 400 °C with each gas at 1 bar, in eV": {"rev-vdW-DF2": [-2.28, -4.56, -4.89, -5.23], "r²SCAN+rVV10": [-2.39, -4.68, -5.0, -5.34], "optB88-vdW": [-2.63, -4.92, -5.25, -5.58], "RPBE": [-0.94, -3.23, -3.56, -3.9]}, "agreement": "The functionals agree on the sign at 300 °C, where they differ by up to 1.69 eV, or 36% of its mean size."}}, "decomposition_in_the_gas": {"method": "Single points in Gaussian bases in our DFT code, on PBE0-D3(BJ) structures, for the single steps that a search with the learned potential OrbMol-v2 found likeliest. Saddles have transition-state theory's rates, and bonds that break without one a ceiling, from rejoining at every collision. The rates are for 10 Pa of the vapour in 100 Pa of N2, and are forward ones alone, so less is lost where the products rejoin. Surfaces, chains and routes of several steps aren't counted, and can be far faster. Against 5 measured rates of silanes' and aluminium alkyls' eliminations at high pressure, the rates were off by a mean factor of 18.1 in ωB97M-V, 19.8 in PBE0-D3(BJ) and 86.0 in r²SCAN-D4. As free-energy barriers, in ωB97M-V, 8 differences between them of over 0.2 eV (0.68 on average) were 29% off, and 100% had the right sign. So ωB97M-V missed our pass mark (tenfold, with differences under 50% off and 85% right in sign). No transition metal's rate was checked, nor the slowing at low pressure. These rates aren't in the simulation.", "Ti(CH3)2Cp2": {"fastest_at_400_°C": "Ti(CH3)2Cp2 → Ti(CH3)Cp2 + CH3", "log10 of a ceiling on the calculated channels' forward rate per second at 200, 300 and 400 °C": {"ωB97M-V": [1.0, 4.1, 6.0], "PBE0-D3(BJ)": [1.0, 4.1, 6.0], "r²SCAN-D4": [0.5, 3.6, 5.8], "ωB97M(2)": [-0.6, 2.1, 4.5], "CCSD(T)": [-0.4, 2.2, 4.4]}}, "SiH3N(CH3)2": {"fastest_at_400_°C": "SiH3N(CH3)2 → SiHN(CH3)2 + H2", "log10 of the calculated channels' forward rate per second at 200, 300 and 400 °C": {"ωB97M-V": [-14.8, -9.8, -6.3], "PBE0-D3(BJ)": [-13.4, -8.7, -5.3], "r²SCAN-D4": [-12.9, -8.3, -4.9], "ωB97M(2)": [-15.8, -10.6, -7.0], "CCSD(T)": [-15.0, -10.0, -6.5]}}}}, "simulated_growth": {"about": "Simulated every 25 °C. Growth is the metal's atoms a nm² in the last cycle, and counts from 0.15. It's unlimited, as in chemical vapour deposition, if it's over 30 or if a dose of the precursor by itself still deposits over a quarter as much after 200 to 1,900 s of it, on the shared steps, which lack any traps or routes that this cycle's add. That deposit may then still be changing, by tenfold or more. What one reactant deposits otherwise is named at about that share, and etching is a net loss of the metal. Such rates assume an endless supply of gas. Self-limited growth needn't be saturated, since the cycle may clear the residues that stop a reactant by itself. A window is where growth is self-limited, the metal's share of the deposit is within 9 at.% of the film's, the precursor doesn't go on depositing with its residues, and no foreign solid is named. One is named only if it's favoured at the end of every dose (in unlimited growth, of the precursor's), among the elements and the incomplete set of compounds, nearly all binary, that were calculated. The face also has to hold over one atom a nm² of each of its foreign elements, even if only in whole ligands, so a solid may be favoured within a window too. Of several, the one that gains most for each of its atoms is named, though another may be more stable. All four functionals put every checked deposition from a halide, a carbonyl or RuO4 too far uphill, by about half of its enthalpy's mean size, so a lack of growth, or etching, may be false even where they agree.", "doubt": "The precursor's carbon has no sink in the model's main runs, so any that stays shuts the face, and limits the growth by assumption. A lack of deposition by the precursor alone, or a window's upper end, is therefore no sign that it's stable. In the other limit, if its carbon can also become graphite with no barrier, which may be too easy, the precursor alone first goes on depositing at 375 °C in rev-vdW-DF2. Only bare C atoms and chains become graphite, so any other fragments can jam the face, and delay that by over 100 K. Near or below the simulated amounts of Si*, DFT's layers rebuild the face or react, so their saturation is unsure, and a real face may go on reacting.", "rev-vdW-DF2": {"outcomes": {"50 °C": "no growth of TiSi2, with solid SiC favoured", "75 to 250 °C": "no growth of TiSi2, with solid C favoured", "275 °C": "no growth of TiSi2, with solid SiC favoured", "300 to 400 °C": "no growth of TiSi2, with solid C favoured", "425 to 650 °C": "no growth of TiSi2, with solid SiC favoured"}, "°C": [100, 150, 200, 250, 300, 350, 400], "Ti in a cycle": [0, 0, 0, 0, 0, 0, 0], "Si in a cycle": [0, 0, 0, 0, 0, 0, 0], "Ti from the precursor alone, with no sink for its carbon": [0, 0, 0, 0, 0.013, 0, 0], "Ti from the precursor alone, if its residues can form solids, and its carbon graphite, with no barrier": [0, 0, 0, 0, 0.013, 0.057, 0.48], "still_changing_in_the_last_cycle": "300 °C", "C left in broken ligands by its first dose": [12, 19, 20, 18, 18, 17, 16], "at_400_°C_where_the_cycles_give_no_growth": {"left_on_each_nm2": {"Si*": 15, "C2*": 8.0, "CCHCHC*": 0.082, "cyclo[CCCHCHCH]*": 0.052}}}, "r²SCAN+rVV10": {"outcomes": {"50 to 100 °C": "no growth of TiSi2, with solid SiC favoured", "125 to 300 °C": "no growth of TiSi2, with solid C favoured", "325 to 350 °C": "no growth of TiSi2, with solid SiC favoured", "375 to 425 °C": "no growth of TiSi2, with solid C favoured", "450 to 650 °C": "no growth of TiSi2, with solid SiC favoured"}, "°C": [100, 150, 200, 250, 300, 350, 400], "Ti in a cycle": [0, 0, 0, 0, 0, 0, 0], "Si in a cycle": [0, 0.011, 0, 0.0058, 0, 0, 0], "Ti from the precursor alone, with no sink for its carbon": [0, 0, 0, 0, 0.022, 0, 0], "Ti from the precursor alone, if its residues can form solids, and its carbon graphite, with no barrier": [0, 0, 0, 0, 0.021, 0, 0.16], "still_changing_in_the_last_cycle": "275 to 300 °C", "C left in broken ligands by its first dose": [14, 16, 20, 22, 25, 20, 18], "at_400_°C_where_the_cycles_give_no_growth": {"left_on_each_nm2": {"Si*": 14, "C2*": 7.0, "cyclo[CCCHCHCH]*": 0.52, "CCHCHC*": 0.25}}}, "optB88-vdW": {"outcomes": {"50 to 100 °C": "no growth of TiSi2, with solid SiC favoured", "125 to 400 °C": "no growth of TiSi2, with solid C favoured", "425 to 650 °C": "no growth of TiSi2, with solid SiC favoured"}, "°C": [100, 150, 200, 250, 300, 350, 400], "Ti in a cycle": [0, 0, 0, 0.0068, 0, 0, 0], "Si in a cycle": [0, 0.0067, 0, 0.013, 0, 0, 0], "Ti from the precursor alone, with no sink for its carbon": [0, 0, 0, 0, 0.017, 0, 0], "Ti from the precursor alone, if its residues can form solids, and its carbon graphite, with no barrier": [0, 0, 0, 0, 0.018, 0.19, 0.94], "still_changing_in_the_last_cycle": "275 °C", "C left in broken ligands by its first dose": [14, 19, 20, 21, 20, 19, 18], "at_400_°C_where_the_cycles_give_no_growth": {"left_on_each_nm2": {"Si*": 14, "C2*": 7.5, "CCHCHC*": 0.47}}}, "RPBE": {"outcomes": {"50 to 100 °C": "no growth of TiSi2, with solid SiC favoured", "125 to 300 °C": "no growth of TiSi2, with solid C favoured", "325 to 650 °C": "no growth of TiSi2, with solid SiC favoured"}, "°C": [100, 150, 200, 250, 300, 350, 400], "Ti in a cycle": [0, 0, 0, 0, 0, 0, 0], "Si in a cycle": [0, 0, 0, 0, 0, 0, 0], "Ti from the precursor alone, with no sink for its carbon": [0, 0, 0, 0, 0.01, 0, 0], "Ti from the precursor alone, if its residues can form solids, and its carbon graphite, with no barrier": [0, 0, 0, 0, 0.012, 0, 0], "C left in broken ligands by its first dose": [4.7, 9.8, 8.1, 9.2, 9.8, 9.8, 9.1], "at_400_°C_where_the_cycles_give_no_growth": {"left_on_each_nm2": {"Si*": 14, "C2*": 3.3, "cyclo[CCCHCHCH]*": 0.44}}}, "rev-vdW-DF2, if every adsorbate crowds every other": {"50 °C": "no growth of TiSi2", "75 to 300 °C": "no growth of TiSi2, with solid SiC favoured", "325 to 375 °C": "no growth of TiSi2, with solid C favoured", "400 to 650 °C": "no growth of TiSi2"}}, "one_simulated_cycle": {"about": "Cycle 100 of rev-vdW-DF2's simulation at 400 °C, on each nm². Only the largest amounts are given.", "doses": [{"dose": "Ti(CH3)2Cp2", "gases_given_off_less_taken_up": {}, "left_after_its_purge": {"Si*": 15, "C2*": 8.0, "CCHCHC*": 0.083, "cyclo[CCCHCHCH]*": 0.052}, "change_in_solids": {}}, {"dose": "SiH3N(CH3)2", "gases_given_off_less_taken_up": {}, "left_after_its_purge": {"Si*": 15, "C2*": 8.0, "CCHCHC*": 0.082, "cyclo[CCCHCHCH]*": 0.052}, "change_in_solids": {}}]}, "simulated_window_up_to_400_°C": {"rev-vdW-DF2": "none", "r²SCAN+rVV10": "none", "optB88-vdW": "none", "RPBE": "none", "agreement": "No functional has one.", "rev-vdW-DF2, if every adsorbate crowds every other": "none"}}